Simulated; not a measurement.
{"formula": "Ru2CrSn", "space_group": "Fm-3m", "property": "Mössbauer parameters", "of": {"nucleus": "119Sn"}, "method": {"name": "r²SCAN", "program": "dft", "known_error": "In our tests its isomer shifts missed 27 measured ones by 0.12 mm/s on average, and its splittings were typically a quarter off, and too large for tin(II)."}, "notes": ["The parameters are for atoms at rest. Velocities are for the γ ray of 23.87 keV. The splitting has the sign of eQVzz, for the excited level's tabulated quadrupole moment Q of −132 mb (Stone, IAEA, INDC(NDS)-0833, 2021).", "The hyperfine field rests on the calculated magnetic order, leaves out its orbital and dipolar parts, and isn't given as a value. At Sb in Pd₂MnSb it was 15% too large (Phys. Rev. C 13, OSTI 7362589).", "The isomer shift is against CaSnO₃ or SnO₂, from the density at the nucleus by a straight line that is fitted to the measured shifts of 27 sites. How well it ranks similar crystals hasn't been tested.", "Spin–orbit coupling is left out, which can move the gradients at and beside Sn. In our tests it moved some heavy elements' by next to nothing, and Bi's in Bi₂Se₃ by over half.", "The gradients are those of the magnetic state, whose order, uneven filling of the orbitals or slight distortion can give a site a gradient or an asymmetry that the structure's symmetry forbids.", "The remaining notes are on the crystal's structure and ground state.", "r²SCAN can give a metal moments that are too large, or that the real one lacks, and can choose the wrong order."], "structure": {"cell": {"a": 6.189}, "sites": [["Ru", "8c", 0.25, 0.25, 0.25], ["Cr", "4a", 0, 0, 0], ["Sn", "4b", 0.5, 0.5, 0.5]], "relaxed_in": "r²SCAN", "starting_structure": "a calculated one from the Materials Cloud three-dimensional crystals database, as copied in the data set Massive Atomic Diversity"}, "values": {"sites": {"Sn": {"isomer_shift_mm_per_s": 1.29, "quadrupole_splitting_mm_per_s": 0.01, "Vzz_1e21_V_per_m2": -0.143, "asymmetry": 0, "Vzz_axis": "along ⟨100⟩", "contact_hyperfine_field_T": null}}}, "ground_state": {"method": "r²SCAN", "program": "dft", "energy_above_hull_meV_per_atom": 0, "magnetic_order": "antiferromagnetic"}, "notes_on_the_results": {"notes": ["At Sn the calculation gives a contact hyperfine field of zero.", "By Löwdin's projections, Sn's valence shell holds 1.26 s and 2.85 p electrons, of which the p orbital along the axis of Vzz holds 0.95 electrons, and the two across it 0.95 each on average. These counts move charge from anions to cations, so they compare only between sites with like neighbours, and to about 0.03 electron. In our tests an imbalance of under 0.2 electron followed the gradient poorly. In a few test crystals an s electron was worth about +3.6 mm/s of shift, and a p electron −0.4.", "The structure's symmetry would allow no gradient at Sn, but the magnetic order, or a distortion too slight to be shown, breaks that symmetry.", "The remaining notes are on the crystal's structure and ground state.", "Spin–orbit coupling takes the ground state's density of states at the Fermi level from 0.04 to 0.43 per eV per atom."]}, "run_times": {"this_property": ["r²SCAN single point with electric field gradients, 2 runs (16 atoms, spin-polarised): 21 s (392 k-points) and 30 s (864 k-points) on 16 vCPUs (AMD EPYC).", "r²SCAN single point (16 atoms, 1,024 k-points, spin-polarised): 58 s on 16 vCPUs (AMD EPYC).", "Together these used 29 vCPU-minutes."]}}